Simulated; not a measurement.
{"formula": "Cs", "space_group": "Fm-3m", "property": "sound speeds, the Debye temperature, and rough estimates of the thermal conductivity", "method": {"name": "Christoffel's equation for sound, starting from the crystal as relaxed in optB88-vdW", "program": "VASP 6.6.1", "run_in": "optB88-vdW", "by_quantity": ["Debye temperature, longitudinal speed of sound, transverse speed of sound: optB88-vdW, from the elastic constants"], "in_general": "The elastic constants, from strained cells in the ground state's own method, give the speeds and the Debye temperature. Cahill's model gives the conductivity of a glass, and Slack's formula a rough one for the crystal, with no scattering calculated and the anharmonicity guessed from Poisson's ratio. In our test on 51 measured crystals, with r²SCAN's elastic constants, Slack's was typically off by a factor of 2.6, either way. The ground state's own program gives the stresses. Our own scripts fit the elastic constants to them, and apply the published formulas."}, "values": {"longitudinal_sound_speed_of_a_polycrystal_in_km/s": 1.26, "shear_sound_speed_of_a_polycrystal_in_km/s": 0.61, "Debye_mean_of_the_sound_speeds_in_km/s": 0.65, "highest_sound_speed_in_any_direction_in_km/s": 1.44, "lowest_sound_speed_in_any_direction_in_km/s": 0.35, "acoustic_impedance_of_a_polycrystal_in_MRayl": 2.7, "Debye_temperature_from_the_elastic_constants_in_K": 41, "least_lattice_thermal_conductivity_at_300_K_by_Cahill's_model_in_W/(m_K)": 0.06, "lattice_thermal_conductivity_at_300_K_by_Slack's_formula_in_W/(m_K)": null}, "structure": {"cell": {"a": 7.461}, "sites": [["Cs", "4a", 0, 0, 0]], "relaxed_in": "optB88-vdW", "starting_structure": "a calculated one from the Materials Project"}, "notes_on_the_results": {"notes": ["Sound, from the elastic constants by VASP's optB88-vdW: in a polycrystal 1.26 km/s lengthwise and 0.61 in shear, from a bulk modulus of 2.3 GPa, a shear modulus of 0.8 GPa and a density of 2.13 g/cm³. Its acoustic impedance is 2.7 MRayl.", "The three waves' speeds in km/s are 1.12, 0.86 and 0.86 along a. Over all directions they range from 0.35 to 1.44.", "Debye temperature: 41 K, from a mean speed of 0.65 km/s, which is over the single crystal's directions and weights the slowest waves most.", "Cahill's model gives 0.06 W/(m K) at 300 K for the conductivity that its lattice would have as a glass, which is roughly the least that it could have.", "In optB88-vdW it is a metal, whose electrons carry and scatter heat, so Slack's estimate is left out."]}, "run_times": {"this_calculation": ["The learned potential PET-OMat, finite-difference Hessian to precondition DFT's relaxation, 2 runs (1 atom): 1 s each on 4 vCPUs (AMD EPYC).", "VASP, optB88-vdW relaxation in a fixed cell for the elastic constants, 2 runs (1 atom, 16×16×16 k-mesh, 1 step): 2.1 to 3.1 min each on 16 vCPUs (AMD EPYC).", "Together these used 84 vCPU-minutes."]}}